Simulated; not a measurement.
{"formula": "Fr2TlAgI6", "space_group": "Fm-3m", "property": "band gap", "method": {"name": "HSE06, without phonons or spin–orbit coupling, but for the values that name the coupling", "program": "dft", "known_error": "In our tests HSE06 closed several narrow gaps, of up to 0.3 eV, and an optical one of 0.75 eV. A zero can also be false where the real crystal has a lower symmetry."}, "notes": ["The calculation keeps the crystal's symmetry, so it could miss a gap that needs orbitals or charges to order, or atoms to pair.", "The remaining notes are on the crystal's structure and ground state.", "Nearly all the compounds of Fr from which the hull is built are copies of like elements' compounds, so a missing competing phase is likelier than usual.", "r²SCAN+rVV10 puts Cu's and Ag's filled d levels too high, so such a compound's gap is typically 1 to 2 eV too narrow, and can close."], "values": {"band_gap_eV": 0.0, "band_gap_with_spin_orbit_eV": 0.0}, "structure": {"cell": {"a": 11.898}, "sites": [["Fr", "8c", 0.25, 0.25, 0.25], ["Tl", "4a", 0, 0, 0], ["Ag", "4b", 0.5, 0.5, 0.5], ["I", "24e", 0.2546, 0, 0]], "relaxed_in": "r²SCAN+rVV10", "starting_structure": "a guess, made by putting other elements into another crystal's structure, with its cell estimated from like compounds, by learned potentials and a fit to DFT's volumes"}, "ground_state": {"method": "r²SCAN+rVV10", "program": "dft", "energy_above_hull_meV_per_atom": 9, "band_gap_eV": 0.0, "band_gap_with_spin_orbit_eV": 0.0, "magnetic_order": "none"}, "notes_on_the_results": {"notes": ["The valence and conduction bands overlap, by at least 0.10 eV.", "When HSE06 is made self-consistent with spin–orbit coupling, any gap is still under 0.05 eV."]}, "run_times": {"this_property": ["HSE06 single point with band energies (10 atoms, 3×3×3 k-mesh, bands at 4 k-points): 24 s on 32 vCPUs (Intel Xeon).", "HSE06 single point (10 atoms, 3×3×3 k-mesh): 21 s on 16 vCPUs (Intel Xeon).", "HSE06+SOC single point with band energies (10 atoms, 3×3×3 k-mesh, bands at 1 k-point): 13 min on 16 vCPUs (Intel Xeon).", "Together these used 3.8 vCPU-hours."]}}